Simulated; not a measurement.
{"material": "amorphous Al₀.₉Zr₀.₁O₁.₃₃N₀.₁₅ on GaN", "family": "amorphous insulators on GaN and silicon carbide", "design": {"channel": "GaN", "host": "Al", "guest": "Zr", "share": 0.1, "nitrogen": 0.1}, "what": "one cell of amorphous Al₀.₉Zr₀.₁O₁.₃₃N₀.₁₅", "formula": "Al45Zr5N7O67", "method": "Quenched from the melt with the learned potential PET-MAD, which also gave the vibrations, and relaxed with its cell in r²SCAN (our DFT code). The gap with vibrations is from one snapshot, so its difference from the gap at rest is noisy. A gap is at Γ. It passes over one filled level for every 20 anions, and up to as many empty ones that are spread over fewer than ten atoms. Our DFT code is version 0.2.0, and VASP is version 6.6.1, in our patched build r10. PET-MAD gives forces in two ways, as the gradient of its energy and by a quicker direct prediction, which needn't agree with it. This cell was quenched with the gradient, and the glasses in the method's own check against measurements with the direct forces. The optical permittivity is from r²SCAN in VASP.", "check_against_measurements": {"summary": "Barriers for holes were compared with 18 photoemission values from three groups, mostly of simple oxides on GaN. A change of insulator within one group's values was 0.63 eV off, against 1.03 eV for predicting no change, but among the metal oxides alone it was hardly better than predicting no change. Barriers for electrons failed the same check (1.6 eV off, no better than no change), and oxynitrides, the interface's own dipole and the other properties are unchecked.", "properties": {"barrier for holes": {"bar": "missed, with an error in a change of 0.63 eV, where 0.5 was allowed and predicting no change gives 1.03", "least_change_taken_as_resolved": "0.65 eV"}}, "failed": {"barrier for electrons": "an error in a change of 1.63 eV, against a bar of 0.50 and 1.60 for predicting no change"}}, "known_limit": "Against 12 measured cases on GaN and SiC, ten of this method's conduction edges were within about 0.8 eV, as often high as low. MgO's was about 3 eV too low, and that of an oxide of Al and Ti 1.5 eV too high. So a change in the barrier for electrons between insulators was no better than predicting none.", "caveats": ["By our own rule, a cell is partly crystallised if its cations' strongest Bragg peak is over half a perfect crystal's. Glassy ones have 0.15 to 0.4 of it, and some lie between.", "The hybrid's gaps of these glasses can miss those of real films by about 2 eV either way. Silica's is 9.9 eV against a measured 8.9 (Afanas'ev and Stesmans, 2000), and MgO's barriers on GaN are 2.3 eV for holes and 0.1 for electrons, against a measured 1.2 and 2.8 (Supardan and colleagues, 2019)."], "quench_ps": 14.1, "partly_crystallised": false, "density_g_cm3": 3.277, "optical_permittivity_zz": 3.064, "gap_ev": {"r2scan": 3.973, "hse06": 4.893, "dielectric_dependent_pbe0": 6.312, "dielectric_dependent_pbe0_with_vibrations": 5.951}, "cations": {"Al": {"anions_around": 4.533, "median_bond_angstrom": 1.825}, "Zr": {"anions_around": 6.2, "median_bond_angstrom": 2.145}}, "largest_force_left_ev_angstrom": 0.024, "structure_from_learned_potential": {"lattice_angstrom": [[11.349, 0.0, 0.0], [0.0, 11.349, 0.0], [0.0, 0.0, 11.349]], "sites_fractional": [["O", 0.7127, 0.8461, 0.5592], ["O", 0.2465, 0.2855, 0.1765], ["Zr", 0.7686, 0.9045, 0.9013], ["O", 0.4683, 0.4844, 0.3841], ["Al", 0.5481, 0.4834, 0.117], ["O", 0.1348, 0.5142, 0.6089], ["O", 0.0814, 0.18, 0.0161], ["Al", 0.4781, 0.468, 0.6322], ["Al", 0.1557, 0.0138, 0.7048], ["O", 0.0023, 0.7763, 0.9582], ["O", 0.0333, 0.2821, 0.2877], ["O", 0.1539, 0.5419, 0.8354], ["Al", 0.5812, 0.5874, 0.3509], ["Al", 0.0554, 0.997, 0.267], ["O", 0.8383, 0.963, 0.0611], ["Al", 0.6668, 0.992, 0.5336], ["O", 0.2179, 0.0871, 0.8274], ["Zr", 0.8854, 0.7973, 0.1293], ["O", 0.2376, 0.3007, 0.6926], ["Al", 0.3639, 0.0681, 0.765], ["O", 0.1774, 0.6974, 0.1226], ["O", 0.8962, 0.0565, 0.8688], ["O", 0.9677, 0.1082, 0.1768], ["Al", 0.032, 0.508, 0.7397], ["O", 0.7329, 0.5361, 0.3447], ["O", 0.7948, 0.0655, 0.5899], ["Al", 0.3168, 0.5339, 0.3976], ["O", 0.8888, 0.6841, 0.4921], ["N", 0.3398, 0.696, 0.8326], ["N", 0.3508, 0.1194, 0.0475], ["O", 0.4603, 0.7712, 0.0314], ["Al", 0.2834, 0.4298, 0.129], ["Al", 0.0044, 0.2545, 0.6917], ["O", 0.6027, 0.0493, 0.4031], ["O", 0.186, 0.0666, 0.2168], ["O", 0.8289, 0.2446, 0.9987], ["Al", 0.9243, 0.1066, 0.0182], ["Al", 0.1016, 0.5712, 0.1723], ["O", 0.409, 0.1916, 0.346], ["O", 0.0503, 0.3079, 0.5471], ["Al", 0.6359, 0.703, 0.5942], ["O", 0.6812, 0.4031, 0.1585], ["Al", 0.4967, 0.1687, 0.9805], ["Zr", 0.3581, 0.7, 0.1752], ["O", 0.5306, 0.0049, 0.6135], ["O", 0.8784, 0.7871, 0.3069], ["Al", 0.2242, 0.1716, 0.9566], ["O", 0.3505, 0.9212, 0.4201], ["Al", 0.1305, 0.4165, 0.923], ["O", 0.5118, 0.7745, 0.6529], ["Al", 0.5564, 0.9015, 0.7471], ["O", 0.7435, 0.4326, 0.8141], ["Al", 0.8533, 0.3242, 0.8615], ["Al", 0.1248, 0.8165, 0.0446], ["O", 0.4629, 0.3249, 0.5741], ["O", 0.2586, 0.3241, 0.9241], ["O", 0.9524, 0.615, 0.1931], ["N", 0.5691, 0.5532, 0.9694], ["O", 0.8737, 0.8502, 0.7639], ["Al", 0.2917, 0.9898, 0.1255], ["Al", 0.7639, 0.5185, 0.6813], ["O", 0.6021, 0.2981, 0.3664], ["O", 0.8441, 0.3111, 0.3935], ["O", 0.7615, 0.6722, 0.6844], ["O", 0.3705, 0.5776, 0.5792], ["Al", 0.8466, 0.7885, 0.6189], ["Al", 0.8748, 0.6141, 0.3379], ["O", 0.6002, 0.2913, 0.9531], ["N", 0.5582, 0.1652, 0.1366], ["O", 0.9855, 0.5104, 0.3983], ["Al", 0.7946, 0.0951, 0.7501], ["Zr", 0.4141, 0.0563, 0.4817], ["O", 0.2419, 0.5311, 0.2523], ["Al", 0.8987, 0.1879, 0.2954], ["Al", 0.2301, 0.8095, 0.4279], ["Al", 0.4103, 0.5684, 0.9031], ["N", 0.668, 0.0167, 0.8079], ["O", 0.5292, 0.6143, 0.207], ["O", 0.9538, 0.0704, 0.3876], ["O", 0.9534, 0.8863, 0.5501], ["Zr", 0.2286, 0.6733, 0.7031], ["O", 0.123, 0.4534, 0.0733], ["O", 0.423, 0.9402, 0.8249], ["Al", 0.366, 0.8282, 0.9165], ["Al", 0.0122, 0.5913, 0.5344], ["O", 0.1361, 0.8673, 0.7514], ["Al", 0.6002, 0.711, 0.9829], ["Al", 0.6117, 0.1572, 0.2895], ["O", 0.1061, 0.6994, 0.4573], ["O", 0.8484, 0.2388, 0.7285], ["O", 0.3363, 0.6931, 0.3774], ["Al", 0.4547, 0.331, 0.4208], ["O", 0.3429, 0.5508, 0.0436], ["N", 0.4516, 0.4463, 0.7933], ["O", 0.2826, 0.7882, 0.5771], ["O", 0.7576, 0.1994, 0.2304], ["O", 0.2933, 0.0499, 0.6251], ["O", 0.4341, 0.1892, 0.8275], ["O", 0.0352, 0.0988, 0.649], ["O", 0.3362, 0.8665, 0.2042], ["Al", 0.6913, 0.2583, 0.0881], ["Al", 0.7249, 0.3738, 0.3114], ["Al", 0.3965, 0.2225, 0.1813], ["O", 0.7378, 0.7548, 0.043], ["Al", 0.3516, 0.3207, 0.7922], ["O", 0.6218, 0.5289, 0.6118], ["O", 0.6195, 0.8006, 0.8571], ["O", 0.4358, 0.3779, 0.1511], ["O", 0.5614, 0.6976, 0.4536], ["N", 0.0081, 0.3645, 0.8241], ["O", 0.91, 0.4921, 0.6352], ["O", 0.0232, 0.6717, 0.708], ["Al", 0.9391, 0.038, 0.5375], ["Al", 0.1949, 0.3728, 0.5689], ["O", 0.2739, 0.3907, 0.4414], ["O", 0.1086, 0.8965, 0.3741], ["Al", 0.0108, 0.7956, 0.804], ["Al", 0.9902, 0.803, 0.4244], ["Al", 0.596, 0.4261, 0.8738], ["Al", 0.9883, 0.3594, 0.4136], ["Al", 0.1135, 0.2058, 0.1747], ["Al", 0.421, 0.7266, 0.5294], ["O", 0.2455, 0.8976, 0.9968], ["O", 0.0414, 0.8894, 0.1518]]}, "structure_after_r2scan": {"lattice_angstrom": [[11.229, 0.184, 0.275], [0.184, 11.67, 0.086], [0.275, 0.086, 10.992]], "sites_fractional": [["O", 0.6848, 0.8717, 0.6074], ["O", 0.2501, 0.2762, 0.1709], ["Zr", 0.7532, 0.9206, 0.9176], ["O", 0.4771, 0.4837, 0.4012], ["Al", 0.538, 0.4812, 0.1077], ["O", 0.1376, 0.5158, 0.5871], ["O", 0.0913, 0.1703, 0.0122], ["Al", 0.4731, 0.4669, 0.6225], ["Al", 0.1665, 0.0102, 0.7029], ["O", 0.0045, 0.7813, 0.9676], ["O", 0.0282, 0.2824, 0.2828], ["O", 0.1854, 0.5268, 0.8182], ["Al", 0.5824, 0.5825, 0.3446], ["Al", 0.0438, 0.0002, 0.2754], ["O", 0.8303, 0.963, 0.0749], ["Al", 0.6701, 0.0168, 0.5576], ["O", 0.2342, 0.0801, 0.8198], ["Zr", 0.8768, 0.7993, 0.1295], ["O", 0.218, 0.2907, 0.6866], ["Al", 0.3862, 0.0612, 0.7449], ["O", 0.1761, 0.6908, 0.1183], ["O", 0.9033, 0.0454, 0.8736], ["O", 0.9639, 0.1084, 0.1798], ["Al", 0.0473, 0.5133, 0.738], ["O", 0.7337, 0.5323, 0.338], ["O", 0.7936, 0.0768, 0.62], ["Al", 0.3214, 0.5359, 0.4113], ["O", 0.8822, 0.6878, 0.5016], ["N", 0.3349, 0.6995, 0.8384], ["N", 0.3652, 0.1012, 0.0488], ["O", 0.4548, 0.7745, 0.0378], ["Al", 0.2827, 0.423, 0.1428], ["Al", 0.0375, 0.2548, 0.6973], ["O", 0.6202, 0.0647, 0.4164], ["O", 0.1802, 0.0652, 0.2278], ["O", 0.8348, 0.2444, 0.9941], ["Al", 0.9302, 0.1073, 0.0195], ["Al", 0.0985, 0.5708, 0.1753], ["O", 0.4164, 0.1845, 0.3434], ["O", 0.0507, 0.3123, 0.5408], ["Al", 0.6142, 0.6765, 0.5939], ["O", 0.6756, 0.406, 0.151], ["Al", 0.5312, 0.1464, 0.9559], ["Zr", 0.3522, 0.6893, 0.1723], ["O", 0.5243, 0.0244, 0.6334], ["O", 0.8612, 0.7835, 0.312], ["Al", 0.2435, 0.1621, 0.9514], ["O", 0.4353, 0.9004, 0.4136], ["Al", 0.1462, 0.4131, 0.9203], ["O", 0.4903, 0.7638, 0.6402], ["Al", 0.5508, 0.877, 0.7239], ["O", 0.7474, 0.4327, 0.8107], ["Al", 0.8655, 0.3363, 0.8627], ["Al", 0.1229, 0.8179, 0.0562], ["O", 0.4448, 0.3225, 0.5855], ["O", 0.2667, 0.3112, 0.9147], ["O", 0.9479, 0.6211, 0.1863], ["N", 0.5665, 0.5586, 0.9548], ["O", 0.8625, 0.8379, 0.781], ["Al", 0.2881, 0.9829, 0.1369], ["Al", 0.7673, 0.5219, 0.6805], ["O", 0.5975, 0.2993, 0.3703], ["O", 0.8365, 0.3162, 0.402], ["O", 0.7384, 0.671, 0.6853], ["O", 0.3599, 0.5727, 0.577], ["Al", 0.8221, 0.7928, 0.6345], ["Al", 0.8674, 0.6171, 0.3351], ["O", 0.5987, 0.297, 0.9475], ["N", 0.5692, 0.1636, 0.1318], ["O", 0.9785, 0.5107, 0.39], ["Al", 0.7967, 0.1175, 0.7797], ["Zr", 0.4277, 0.0498, 0.4695], ["O", 0.2379, 0.5307, 0.2622], ["Al", 0.8951, 0.1936, 0.3021], ["Al", 0.2141, 0.801, 0.3934], ["Al", 0.4017, 0.5643, 0.896], ["N", 0.6608, 0.0633, 0.8664], ["O", 0.5227, 0.6064, 0.2023], ["O", 0.9419, 0.0774, 0.3983], ["O", 0.9228, 0.8894, 0.5541], ["Zr", 0.2398, 0.6785, 0.6951], ["O", 0.1313, 0.4545, 0.0758], ["O", 0.4235, 0.9298, 0.8142], ["Al", 0.3631, 0.8296, 0.9162], ["Al", 0.011, 0.5915, 0.5231], ["O", 0.1347, 0.8702, 0.7484], ["Al", 0.5982, 0.7111, 0.9762], ["Al", 0.6141, 0.1646, 0.2901], ["O", 0.0944, 0.6976, 0.4263], ["O", 0.8757, 0.2409, 0.7397], ["O", 0.3445, 0.6859, 0.3664], ["Al", 0.4462, 0.3289, 0.42], ["O", 0.3509, 0.54, 0.0506], ["N", 0.4468, 0.4432, 0.7888], ["O", 0.2715, 0.7928, 0.5459], ["O", 0.7599, 0.2171, 0.2309], ["O", 0.3, 0.0412, 0.6074], ["O", 0.4393, 0.1833, 0.8126], ["O", 0.0478, 0.0974, 0.6467], ["O", 0.2881, 0.8538, 0.2363], ["Al", 0.6902, 0.2642, 0.081], ["Al", 0.722, 0.3719, 0.3066], ["Al", 0.4061, 0.2146, 0.1677], ["O", 0.7263, 0.7627, 0.0457], ["Al", 0.3579, 0.3114, 0.7677], ["O", 0.6223, 0.5197, 0.6076], ["O", 0.6183, 0.8121, 0.8526], ["O", 0.4359, 0.3733, 0.1651], ["O", 0.5732, 0.6975, 0.442], ["N", 0.0183, 0.3782, 0.8288], ["O", 0.918, 0.5073, 0.639], ["O", 0.041, 0.6721, 0.7209], ["Al", 0.9387, 0.0393, 0.5532], ["Al", 0.1929, 0.3718, 0.5571], ["O", 0.2869, 0.3847, 0.4304], ["O", 0.0921, 0.9047, 0.3911], ["Al", 0.0102, 0.7989, 0.8077], ["Al", 0.9729, 0.8055, 0.4272], ["Al", 0.5929, 0.4266, 0.8648], ["Al", 0.98, 0.3629, 0.4114], ["Al", 0.1162, 0.2009, 0.173], ["Al", 0.4251, 0.765, 0.4899], ["O", 0.2446, 0.8973, 0.0072], ["O", 0.0328, 0.8877, 0.1668]]}, "run_times": ["r²SCAN and HSE06 on the channel's crystal in our DFT code (4 atoms): 11 s on 16 vCPUs (Intel Xeon).", "melt and quench of the insulator on the channel with PET-MAD, 10 runs (303 atoms): 1,510 to 3,004 s each on 16 vCPUs (AMD EPYC).", "r²SCAN relaxation of the stack in our DFT code, 10 runs (393 atoms): 268 to 513 s each on 16 vCPUs (AMD EPYC, Intel Xeon).", "melt, quench and vibrations of the glass with PET-MAD, on its energy's gradient, 6 runs (124 atoms): 4,601 to 4,819 s each on 4 vCPUs (AMD EPYC).", "r²SCAN relaxation of the glass in our DFT code, 6 runs (124 atoms): 85 to 219 s each on 16 vCPUs (AMD EPYC, Intel Xeon).", "levels of the glass in our DFT code, once with HSE06 and twice with dielectric-dependent PBE0, 6 runs (124 atoms): 155 to 206 s each on 16 vCPUs (AMD EPYC)."]}